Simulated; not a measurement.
{"formula": "ZnS", "space_group": "R3m", "property": "doping limits", "method": {"name": "r²SCAN supercells of the charged native defects, at one k-point, corrected for their size, and set against HSE06's band edges", "program": "VASP 6.6.1, with our DFT code for the band edges and the permittivity, and pydefect 0.10.1 for the correction", "known_error": "Where two crystals' limits differed by 0.75 eV or more, the one with the lower value had reached the higher measured carrier density in 26 of 26 p-type pairs, mostly against three oxides, and 36 of 47 n-type ones, and in wide gaps the limits can be too hopeful by 0.7 eV or more."}, "notes": ["A limit is the Fermi level at which the first of these native defects costs nothing, and says nothing of whether a dopant dissolves or is shallow.", "The remaining notes are on the crystal's structure and ground state.", "The gap in r²SCAN is typically 20 to 30% too narrow, by our tests."], "caution": "Some of these results are doubtful; see the notes after them.", "structure": {"cell": {"a": 3.807, "c": 46.802}, "sites": [["Zn", "3a", 0, 0, 0], ["Zn", "3a", 0, 0, 0.1334], ["Zn", "3a", 0, 0, 0.2667], ["Zn", "3a", 0, 0, 0.4001], ["Zn", "3a", 0, 0, 0.5335], ["S", "3a", 0, 0, 0.0499], ["S", "3a", 0, 0, 0.1833], ["S", "3a", 0, 0, 0.3166], ["S", "3a", 0, 0, 0.45], ["S", "3a", 0, 0, 0.5834]], "relaxed_in": "r²SCAN", "starting_structure": "a measured one from the Crystallography Open Database"}, "values": {"host_band_gap_eV": 3.42, "p_type_limit_above_valence_band_eV": -0.37, "n_type_limit_below_conduction_band_eV": 0.19, "growth_for_these_limits": "the best for each doping"}, "ground_state": {"method": "r²SCAN", "program": "our DFT code", "energy_above_hull_meV_per_atom": 0, "magnetic_order": "none"}, "notes_on_the_results": {"notes": ["The limits are from vacancies of Zn and S; interstitial Zn and S; the antisites S on Zn and Zn on S. Of the sites of Zn and S, only three each were calculated. Net charges are in brackets, with any spin. With its electrons paired, each is taken at its usual charges, or, if it has none, at growing charges of both signs, up to one that is too great for it, and beyond 4 only as far as its ions' full charges lead. Unpaired electrons are tried where one of those states has a level for them. A listed state needn't be the defect's stable one anywhere in the gap, and at a high charge may include carriers that the host traps beside it. The supercell has 70 atoms, and its images lie 10.1 Å apart. There, at one k-point, VASP relaxed 57 defect structures with PBEsol, and then, with r²SCAN, each defect's best at each charge that it held. A relaxation stops, often at its first step in the second functional, once it is predicted to gain under 4 meV more in the first or 8 meV in the second, and that gain is counted. One that runs out of steps may have up to 50 meV left. The size correction (after Kumagai and Oba) uses a static permittivity of 8.3 to 8.7 by axis.", "Aligned by the mean electrostatic potential, HSE06's valence-band top lies 0.46 eV below r²SCAN's, and its conduction-band bottom 0.20 eV above r²SCAN's, whose gap is 2.77 eV with the supercell's settings. The chemical potentials are bounded by the crystal's competing phases, calculated in our DFT code with r²SCAN at 0 K. Any lower form of its own formula is ignored.", "p-type limit: −0.37 eV, counted from the valence-band top into the gap, and so inside the band. Only with the Fermi level there would interstitial Zn (2+) cost nothing. In a gap this wide, the error in that edge leaves it open whether p-type doping is hindered. This is in the growth that favours p-type doping most, with chemical potentials, counted from the elements at 0 K, of −1.96 eV for Zn and 0.00 eV for S, in equilibrium with elemental S.", "In that growth, with the Fermi level at the valence-band top, the formation energies, in the order in which the donors would pin it, are 0.74 eV for interstitial Zn (2+), 0.84 eV for the S vacancy (2+), 1.50 eV for S on Zn (2+), 3.24 eV for Zn on S (4+), 3.38 eV for Zn on S (3+, spin 1/2), 1.65 eV for S on Zn (+, spin 1/2), 3.45 eV for Zn on S (2+), 2.84 eV for the S vacancy (+, spin 1/2), 3.42 eV for interstitial Zn (+, spin 1/2) and 5.13 eV for Zn on S (+, spin 1/2). Interstitial Zn (2+) has 4 S at 2.32 Å.", "n-type limit: 0.19 eV, counted from the conduction-band bottom into the gap. With the Fermi level there, the Zn vacancy (2−) costs nothing. This is in the growth that favours n-type doping most, with chemical potentials, counted from the elements at 0 K, of 0.00 eV for Zn and −1.96 eV for S, in equilibrium with elemental Zn.", "In that growth, with the Fermi level at the conduction-band bottom, the formation energies, in the order in which the acceptors would pin it, are −0.38 eV for the Zn vacancy (2−), 1.07 eV for the S vacancy (2−), 2.73 eV for Zn on S (3−, spin 1/2), 3.77 eV for Zn on S (4−), 2.48 eV for Zn on S (2−), 1.55 eV for the S vacancy (−, spin 1/2), 3.51 eV for interstitial S (2−), 1.81 eV for the Zn vacancy (−, spin 1/2), 2.47 eV for Zn on S (−, spin 1/2) and 4.70 eV for interstitial S (−, spin 1/2). Around the Zn vacancy (2−), its 4 nearest S (at first 2.33 Å away) move about 0.1 Å inwards.", "HSE06 often falls short in a gap this wide. DD-RSH-CAM, a hybrid whose exact exchange follows the crystal's screening in r²SCAN, puts the band edges 4.1 eV apart, by our DFT code and without spin–orbit coupling. With its edges in place of HSE06's, the same defects would give a p-type limit of 0.08 eV and an n-type limit of 0.46 eV. In our tests on four oxides and nitrides, published n-type limits lay within about 0.2 eV of DD-RSH-CAM's, and three p-type ones between the two hybrids'.", "S on Zn (4+) and S on Zn (3+) are left out, since each doesn't hold that charge here, and takes electrons from the valence band or from distant atoms.", "Another form of this crystal is 2 meV per atom lower, so this one may be unstable to a distortion that this supercell can't hold."]}, "run_times": {"this_property": ["Our DFT code, r²SCAN single point (10 atoms, 64 k-points): 6 s on 4 vCPUs (Intel Xeon).", "Our DFT code, HSE06 single point (10 atoms, 64 k-points): 31 s on 16 vCPUs (Intel Xeon).", "Our DFT code, r²SCAN single point with band energies (10 atoms, 121 k-points, bands at 4 k-points): 17 s on 4 vCPUs (Intel Xeon).", "Our DFT code, r²SCAN DFPT Γ-point phonons, permittivity and Born charges with their ground state (10 atoms, 100 k-points, 240-point k-mesh for the field's response in a reduced basis): 8.2 min on 16 vCPUs (Intel Xeon).", "pydefect, finite-size charge corrections, 77 runs: 2 to 3 s each on 4 vCPUs (AMD EPYC), summing to 2.8 min.", "Our DFT code, r²SCAN DFPT permittivity and Born charges with their ground state (10 atoms, 100 k-points, 240-point k-mesh for the field's response in a reduced basis): 2.9 min on 16 vCPUs (AMD EPYC).", "Our DFT code, RPA@r²SCAN dielectric matrix at one q-point with its ground state (10 atoms, 4 k-points, 817 empty bands, 150 eV screening cutoff): 13 s on 16 vCPUs (AMD EPYC).", "Our DFT code, DD-RSH-CAM single point (10 atoms, 64 k-points): 29 s on 16 vCPUs (AMD EPYC).", "Its runs, timed or not, include those on the perfect crystal, and any on an element, but not those behind its hull of competing phases."]}}